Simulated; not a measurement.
{"step": "N–H → bare N + H on a nearby anion", "site": "a dangling bond on N, backed by two Si", "place": "1.9 Å into the amorphous SiO₂ from interface 2, Si(001) under nitrided SiO₂", "stack": "nitrided SiO₂ on Si(001)", "series": ["H that leaves one passivated site, to end on a nearby anion (at H146, a dangling bond on N, backed by two Si) in a stack of nitrided SiO₂ on Si(001), by the charge", "the step X–H → bare X + H on a nearby anion (X is the site's own atom), at the dangling bonds in a stack of nitrided SiO₂ on Si(001)"], "model": "The clean cell has 262 atoms and is 12.2 × 12.2 Å in the plane. It repeats 18 Å of Si and 12 Å of amorphous SiO₂, with no vacuum. In the plane the Si has r²SCAN's lattice constant (a = 5.444 Å). The film is one small, fully bonded network of about 2.3 g/cm³, which stands in for the glass. It has six N atoms near interface 1 and three near interface 2, but its band edges and permittivity are taken as the pure oxide's. The channel's atoms with one, two and three bonds to O or N number 4, 4 and 2 at interface 1, and 4, 6 and 1 at interface 2. The cell is one of 48 networks that were annealed by switching bonds under a model of springs, with five H atoms on chosen sorts of site. The learned potential PET-MAD relaxed the lowest, and r²SCAN chose among eight for a low energy, a clean gap, a small field in the channel and a usual density. The cell was aged until 47 anneals and pushes with PET-MAD proposed nothing that r²SCAN put 0.01 eV lower. r²SCAN then relaxed its atoms and its period. A real interface has many local structures, and this is only one.", "method": "Plane-wave PAW DFT in our DFT code, with waves that fade out about a cutoff of 510 eV and end at 561, the one k-point (¼, ¼, ¼) and 0.01 eV of Gaussian smearing. A model of springs sketched routes for this step, with its possible partners and the sides from which they meet. PET-MAD and another learned potential followed those, and proposed 4 routes. The meta-GGA r²SCAN took a single point at each one's top, and relaxed the ends of each, with all atoms free in a fixed lattice. It ran a climbing-image nudged elastic band of five inner images on 1 of them. The screened hybrid HSE06 then relaxed that route's ends and band again. The values in the double range-separated hybrid HISS are single points on HSE06's structures. The values in the GGA RPBE are single points on r²SCAN's structures. The periodic images of each stage's fitted dipole are removed by this study's own model of layered dielectrics. Every functional's start, top and end were solved with a search for lower electronic states. This is one step at one site of one model, and another mechanism can be lower. The energies have no vibrations, tunnelling or temperature.", "known_errors": "Against 10 measured activation energies of H₂'s reaction with dangling bonds and of the H's loss, with zero-point terms, HSE06 was 0.35 eV off on average (16% of their size). That missed our marks, but beat predicting no change between like cases. The others' mean misses were: HISS 0.36 eV (17%), r²SCAN 0.39 eV (18%). At the Si and Ge of a channel, its barriers counted from H₂ in the gas were on average 0.33 eV too low (21%), and its energies to free an H atom 0.48 eV too high (18%). Some of the measured barriers count from H₂ dissolved in the oxide, which could move that first error by 0.1 eV (6%) either way. Those are all in Si, SiGe, SiC or SiO₂, and no other material's, passivant's or step's energy was checked. In 162 cases drawn at random, a wider search from another seed found a top over 0.1 eV lower in r²SCAN for 11, by up to 1.05 eV (65% of its barrier). In 124 cases, VASP's r²SCAN barrier on the same structures differed by 0.01 eV on average (0.9%).", "conventions": "The reaction energy is the end's less the start's. Each is this route's own local minimum, with the reactants or the products side by side, and their lowest form can lie well under it. Atoms keep their numbers in the clean stack, but for added ones and the site's own H, which follow those, and z runs across the layers. Each near atom is given in one periodic image, so a bond may cross the cell's edge. An IAO charge is an atom's charge in our DFT code's intrinsic atomic orbitals.", "bonds_in_HSE06": {"broken": ["N145–H263"], "formed": ["O193–H263"]}, "barrier_eV": {"HSE06": 3.12, "HISS": 3.34, "r²SCAN": 3.09, "RPBE": 2.95}, "reverse_barrier_eV": {"HSE06": 0.65, "HISS": 0.7, "r²SCAN": 0.64, "RPBE": 0.65}, "reaction_energy_eV": {"HSE06": 2.48, "HISS": 2.64, "r²SCAN": 2.44, "RPBE": 2.3}, "agreement_of_the_functionals": {"spread_of_the_barrier": "0.39 eV, or 12% of HSE06's barrier", "all_give_the_reaction_energy_one_sign": true}, "paths": {"HSE06": {"distance_along_it_angstrom": [0.0, 0.63, 1.33, 2.0, 2.67, 3.34, 4.06], "uncorrected_energy_eV": [0.0, 0.09, 1.06, 3.12, 2.79, 2.65, 2.48], "lengths_angstrom": {"N145–H263": [1.01, 1.01, 1.03, 1.56, 2.22, 2.6, 2.95], "O193–H263": [2.94, 2.7, 1.9, 1.14, 0.99, 0.98, 0.99]}}, "r²SCAN": {"distance_along_it_angstrom": [0.0, 0.68, 1.28, 1.98, 2.7, 3.36, 4.01], "uncorrected_energy_eV": [0.0, 0.13, 0.98, 3.09, 2.75, 2.6, 2.44], "lengths_angstrom": {"N145–H263": [1.01, 1.01, 1.03, 1.58, 2.27, 2.63, 2.95], "O193–H263": [2.94, 2.64, 1.94, 1.14, 0.99, 0.99, 1.0]}}}, "hydrogen's_vibrations_in_r²SCAN": {"moving_atoms_with_all_others_held": ["H263"], "harmonic_modes_per_cm": {"start": [423, 1128, 3428], "top": ["1115i", 909, 1962], "end": [722, 1262, 3057]}, "zero_point_energy_to_add_eV": {"barrier": {"H": -0.131, "D": -0.092}, "reverse_barrier": {"H": -0.135, "D": -0.095}, "reaction_energy": {"H": 0.004, "D": 0.003}}}, "rates": {"about": "Estimates as (kT/h) exp(−barrier/kT), with any zero-point term above, and with no entropy or tunnelling. They are for atoms that already lie as at that end, so the supply of a reactant isn't in them. A barrier under 0.15 eV has none, nor has a path with no top between its ends, or an end that is held or that lies over a dip. The isotope ratio is from the harmonic partition functions of the modes above. An error of 0.1 eV is a factor of 18 at 125 °C, and of 6 at 400 °C.", "forward at 125 °C": {"log10_per_second": {"HSE06": -24.9, "HISS": -27.7, "r²SCAN": -24.5, "RPBE": -22.8}, "spread_in_decades": 4.9, "rate_over_that_with_D_for_every_moving_H": 3.5}, "forward at 400 °C": {"log10_per_second": {"HSE06": -9.2, "HISS": -10.9, "r²SCAN": -9.0, "RPBE": -8.0}, "spread_in_decades": 2.9, "rate_over_that_with_D_for_every_moving_H": 2.3}, "reverse at 125 °C": {"log10_per_second": {"HSE06": 6.4, "HISS": 5.8, "r²SCAN": 6.5, "RPBE": 6.4}, "spread_in_decades": 0.7, "rate_over_that_with_D_for_every_moving_H": 3.3}, "reverse at 400 °C": {"log10_per_second": {"HSE06": 9.3, "HISS": 8.9, "r²SCAN": 9.4, "RPBE": 9.3}, "spread_in_decades": 0.5, "rate_over_that_with_D_for_every_moving_H": 2.2}}, "electrons_in_HSE06": {"gap of Si, eV": 1.13, "start": {"iao_charges": {"H263": 0.33, "N145": -1.08, "O193": -0.9}}, "top": {"iao_charges": {"H263": 0.39, "N145": -1.21, "O193": -0.79}}, "end": {"iao_charges": {"H263": 0.41, "N145": -1.22, "O193": -0.74}, "localised orbitals over the valence edge of Si": [{"eV": -1.52, "spin": "both", "filling": 1.0, "largest_shares": {"N145": 0.41}}]}}, "ends_in_HSE06": {"start": [{"atom": "H263", "bonds_angstrom": {"N145": 1.011}}, {"atom": "N145", "bonds_angstrom": {"H263": 1.011, "Si167": 1.703, "Si170": 1.706}, "bond_angles_degrees": [114.5, 115.4, 130.0]}, {"atom": "O193", "bonds_angstrom": {"Si170": 1.617, "Si7": 1.624}, "bond_angles_degrees": [157.9]}], "end": [{"atom": "H263", "bonds_angstrom": {"O193": 0.992}}, {"atom": "N145", "bonds_angstrom": {"Si170": 1.604, "Si167": 1.637}, "bond_angles_degrees": [127.4]}, {"atom": "O193", "bonds_angstrom": {"H263": 0.992, "Si7": 1.759, "Si170": 1.8}, "bond_angles_degrees": [106.0, 108.2, 141.9]}]}, "near_atoms_in_HSE06_angstrom": {"start": {"H263": [0.11, 1.17, -1.01], "O193": [0.15, -1.5, 0.24], "N145": [1.08, 0.87, -0.94], "Si170": [1.29, -0.8, -0.68], "O242": [-1.81, 1.3, 0.21], "Si7": [-0.61, -1.96, 1.6], "Si4": [-1.2, 1.77, 1.66], "O188": [0.24, 2.44, 1.31], "O217": [-2.32, -0.6, -1.55], "O259": [1.2, -1.58, -2.09], "O237": [2.71, -1.02, 0.09], "Si154": [-2.95, 0.67, -0.75], "Si167": [2.23, 2.09, -1.21], "Si17": [-0.88, -0.11, 2.99], "O254": [-2.1, -2.48, 1.16], "Si9": [1.78, 2.9, 1.55], "O224": [2.37, 3.13, 0.04], "O257": [3.64, 1.33, -1.32], "O256": [-0.98, 1.77, -3.59], "Si177": [-2.8, -1.7, -2.65], "O261": [1.89, 2.96, -2.54], "O209": [-1.8, -2.97, -2.9], "Si16": [0.37, -3.68, 2.89]}, "top, those over 0.1 Å from the start": {"H263": [0.0, 0.0, 0.0], "O193": [0.06, -1.11, 0.24], "N145": [1.05, 0.8, -0.82], "Si170": [1.46, -0.79, -0.76], "Si7": [-0.64, -1.84, 1.62], "O259": [1.26, -1.67, -2.09], "O237": [2.74, -1.23, 0.14], "Si167": [2.13, 2.02, -1.18]}, "end, those over 0.1 Å from the start": {"H263": [-0.88, -1.27, -0.48], "O193": [-0.08, -1.45, 0.08], "Si170": [1.31, -0.66, -0.74], "O242": [-1.91, 1.28, 0.29], "O217": [-2.26, -0.67, -1.46], "O237": [2.54, -1.16, 0.23]}}, "other_routes_in_r²SCAN": ["Its end relaxed to the start's bonds, or most of the way.", "Its end relaxed to the start's bonds, or most of the way.", "Its end relaxed to the start's bonds, or most of the way."], "run_times": ["r²SCAN relaxation in our DFT code (262 atoms): 54 s on 16 vCPUs (AMD EPYC).", "r²SCAN single point with a search for lower states in our DFT code, 4 runs (262 atoms): 115 to 431 s each on 16 vCPUs (AMD EPYC, Intel Xeon).", "sketches of the reaction's routes from a model of springs: 6 s on 2 vCPUs (Intel Xeon).", "searches for saddles and their ends with a learned potential, and not DFT (262 atoms): 19 s on one shared H100.", "r²SCAN single point in our DFT code, 4 runs (262 atoms): 36 to 146 s each on 16 vCPUs (AMD EPYC, Intel Xeon).", "r²SCAN relaxation of a reaction's end in our DFT code, 6 runs (262 atoms): 138 to 325 s each on 16 vCPUs (AMD EPYC 9755, Intel Xeon, Intel Xeon 6975P-C).", "search of the reaction's routes with the learned potential PET-MAD (262 atoms): 1,080 s on 16 vCPUs (Intel Xeon).", "r²SCAN elastic band in our DFT code (262 atoms): 1,603 s on 16 vCPUs (AMD EPYC 9755).", "HSE06 relaxation in our DFT code (262 atoms): 19 s on one H200.", "HSE06 single point with a search for lower states in our DFT code (262 atoms): 33 s on one H200.", "HSE06 relaxation of a reaction's end in our DFT code, 2 runs (262 atoms): 251 to 404 s each on 16 vCPUs (AMD EPYC, Intel Xeon).", "HSE06 elastic band in our DFT code (262 atoms): 1,966 s on 32 vCPUs (AMD EPYC).", "HSE06 single point with a search for lower states in our DFT code, 3 runs (262 atoms): 34 to 36 s each on one H100.", "HISS single point with a search for lower states in our DFT code, 3 runs (262 atoms): 49 to 51 s each on one H100.", "HISS single point with a search for lower states in our DFT code (262 atoms): 62 s on one H200.", "RPBE single point with a search for lower states in our DFT code, 4 runs (262 atoms): 96 to 284 s each on 16 vCPUs (AMD EPYC, Intel Xeon).", "r²SCAN displacements of hydrogen in our DFT code, 3 runs (262 atoms): 146 to 384 s each on 16 vCPUs (AMD EPYC, Intel Xeon)."]}